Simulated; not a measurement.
{"formula": "Sr2Pd3GaSi4", "space_group": "P-4m2", "property": "Bader charges", "method": {"name": "r²SCAN, with Bader's analysis of the density", "program": "our DFT code", "known_error": "In our tests on over 100 crystals, our DFT code's and VASP's mean charges of an element differed by 0.01 e in the median, and by about 0.3 e at most, in perchlorates, where our DFT code's match a calculation with all the electrons."}, "notes": ["Sites are numbered by element in the order of the structure's list, and are given only where an element's atoms differ by 0.05 e or more.", "A Bader charge is not an oxidation state: in a salt it's usually smaller, and in an alloy it also counts how the atoms share the space.", "Our own script averages the atoms' charges, and gives any maximum of the density on a bond between two like atoms of a non-metal or metalloid to those atoms.", "Electrons between the atoms, as in an electride, count as an atom's unless the density has a maximum there."], "structure": {"cell": {"a": 4.238, "c": 10.369}, "sites": [["Sr", "2g", 0, 0.5, 0.2533], ["Pd", "1a", 0, 0, 0], ["Pd", "2g", 0, 0.5, 0.6208], ["Ga", "1b", 0.5, 0.5, 0], ["Si", "1c", 0.5, 0.5, 0.5], ["Si", "1d", 0, 0, 0.5], ["Si", "2g", 0, 0.5, 0.8622]], "relaxed_in": "r²SCAN", "starting_structure": "a calculated one from the Alexandria database"}, "values": {"mean_charges_e": {"Sr": 1.37, "Pd": -1.01, "Ga": 0.1, "Si": 0.05}, "charges_of_unlike_sites_e": {"Pd1": -0.76, "Pd2": -1.14, "Si1": 0.35, "Si2": 0.34, "Si3": -0.26}, "mean_basin_volumes_Å3": {"Sr": 17.3, "Pd": 21.6, "Ga": 16.9, "Si": 17.5}}, "ground_state": {"method": "r²SCAN", "program": "our DFT code", "energy_above_hull_meV_per_atom": 20, "magnetic_order": "none"}, "run_times": {"this_property": ["Our DFT code, r²SCAN single point with Bader charges (10 atoms, 486 k-points): 36 s on 4 vCPUs (AMD EPYC)."]}}